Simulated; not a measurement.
{"formula": "NbNi5Zn4", "space_group": "P4/mmm", "property": "electric field gradients and quadrupole couplings", "method": {"name": "r²SCAN", "program": "our DFT code", "known_error": "In our tests on 74 crystals, 83 quadrupole couplings of various elements lay typically 10% from the measured ones, and within 25% four times in five, though small ones can be far off."}, "notes": ["The gradients are for atoms at rest. Vzz is the tensor's principal value of largest size. A coupling is the size of eQVzz/h, for the isotope's tabulated quadrupole moment Q (Stone, IAEA, INDC(NDS)-0833, 2021). A site's number counts its element's sites in the structure's order."], "caution": "Some of these results are doubtful; see the notes after them.", "values": {"sites": {"Nb": {"Vzz_1e21_V_per_m2": -4.14, "asymmetry": 0.0, "Vzz_axis": "along c", "isotope": "93Nb", "quadrupole_coupling_size_MHz": 32.0, "highest_NQR_line_MHz": 5.34}, "Ni1": {"Vzz_1e21_V_per_m2": 1.07, "asymmetry": 0.0, "isotope": "61Ni", "quadrupole_coupling_size_MHz": 4.18, "highest_NQR_line_MHz": 2.09}, "Ni2": {"Vzz_1e21_V_per_m2": -0.02}, "Ni3": {"Vzz_1e21_V_per_m2": 0.57, "asymmetry": 0.0, "isotope": "61Ni", "quadrupole_coupling_size_MHz": 2.24, "highest_NQR_line_MHz": 1.12}, "Zn1": {"Vzz_1e21_V_per_m2": -0.62, "asymmetry": 0.0, "isotope": "67Zn", "quadrupole_coupling_size_MHz": 1.83, "highest_NQR_line_MHz": 0.55}, "Zn2": {"Vzz_1e21_V_per_m2": -0.94, "asymmetry": 0.0, "isotope": "67Zn", "quadrupole_coupling_size_MHz": 2.78, "highest_NQR_line_MHz": 0.833}}}, "structure": {"cell": {"a": 2.723, "c": 16.267}, "sites": [["Nb", "1a", 0, 0, 0], ["Ni", "1d", 0.5, 0.5, 0.5], ["Ni", "2h", 0.5, 0.5, 0.1152], ["Ni", "2h", 0.5, 0.5, 0.3074], ["Zn", "2g", 0, 0, 0.2115], ["Zn", "2g", 0, 0, 0.4039]], "relaxed_in": "r²SCAN", "starting_structure": "a calculated one from the Alexandria database"}, "ground_state": {"method": "r²SCAN", "program": "our DFT code", "energy_above_hull_meV_per_atom": 22, "magnetic_order": "none"}, "notes_on_the_results": {"notes": ["By Löwdin's projections, Nb's d orbitals hold 4.50 electrons, and dxy + dx²−y² − (dxz + dyz)/2 − dz² is +0.20, with z along the axis of Vzz. These counts move charge from anions to cations, so they compare only between sites with like neighbours, and to about 0.03 electron. A positive imbalance makes Vzz more positive, but uneven p orbitals, which aren't counted, often outweigh it.", "The gradient at Ni1, Ni2 and Ni3 is less sure than the known error says. In our repeats of gradients over 0.3 × 10²¹ V/m² that passed our other checks, our DFT code's and VASP's sizes differed by over a quarter at 17 of 48 sites of Ni and 12 of 44 of Ir, against 4% of all others.", "At Ni1, Ni2, Ni3, Zn1 and Zn2, a coarser mesh of k-points may change the gradient by up to a quarter, or by 0.04 × 10²¹ V/m² where it is small.", "At Ni2 the asymmetry comes out as 0.00, and 61Ni's coupling and highest NQR line as 0.065 and 0.033 MHz. Only Vzz is given as a value, and it shows only that the gradient is near zero, since in a metal so small a one may be mostly the k-mesh's noise."]}, "run_times": {"this_property": ["Our DFT code, r²SCAN single point with electric field gradients, 2 runs (10 atoms): 17 s (1,734 k-points) and 26 s (3,528 k-points) on 16 vCPUs (AMD EPYC).", "Our DFT code, r²SCAN single point (10 atoms, 676 k-points): 29 s on 4 vCPUs (AMD EPYC).", "Together these used 13 vCPU-minutes."]}}